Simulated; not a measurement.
{"formula": "La2CrIr3As4", "space_group": "P-4m2", "property": "orbital make-up of the electronic states", "method": {"name": "r²SCAN, with Löwdin's projections of the states", "program": "our DFT code", "known_error": "In our tests on 61 crystals, our DFT code and VASP agreed within 0.05 eV on a centre and 1 point on a share nine times in ten, but another choice of orbitals often changes a share by 10 to 60% of itself, and typically moves a centre by 0.1 eV, or by 0.3 for an early metal's d and 0.7 for a metal's p."}, "notes": ["Our DFT code projects the states on free atoms' orbitals, made orthogonal by Löwdin's method, and our own script averages over energy, so counts and shares are approximate.", "A shell's centre is the mean energy of the middle 80% of its filled states, over all its element's atoms, and its marks are the means around their 10% and 90% points. Its count includes its share of the bonds, so a formally empty shell has one too.", "Energies are from the Fermi level, and states are counted down to −12 eV, or −17 for La 5d, Cr 3d, As 4s and As 4p. A shell may have gaps between its marks, so its centre is a mean and needn't be a level. Weight in a distant band can pull a mark far out, and the centre too.", "Densities of states are of both spins, and are converged to about 5%, except beside narrow peaks and in dips. Those at the Fermi level are averaged over about 0.1 eV, so beside a steep edge they take in its tail.", "The rest of the states lies in shells that aren't named, such as most elements' outer s, or in no orbital, as between the atoms. Most metals' empty p shells aren't projected on, so their neighbours' counts and shares take in part of that weight.", "The d shell of La is wide enough to take in part of the neighbours' states, so its weight in the filled states and at the Fermi level can be too high.", "The f shell of La is empty in the free atom, so its count is mixed in from other states, and its weight in the filled states and at the Fermi level depends much on the projection.", "These states are calculated without spin–orbit coupling, which would split Ir 5d.", "The remaining notes are on the crystal's structure and ground state.", "r²SCAN puts the magnetic metals Cr, Fe and Co too low in energy beside many of their compounds, so one that has been made can seem unstable, most of all where that element is among its competing phases.", "r²SCAN can give a metal moments that are too large, or that the real one lacks, and can choose the wrong order."], "values": {"filled_shells": {"La 5d": {"electrons_per_atom": 2.2, "centre_eV": -2.92, "lower_mark_eV": null, "upper_mark_eV": -0.5}, "La 4f": {"electrons_per_atom": 0.2, "centre_eV": -1.84, "lower_mark_eV": -5.2, "upper_mark_eV": -0.2}, "Cr 3d": {"electrons_per_atom": 5.0, "centre_eV": -2.28, "lower_mark_eV": -4.6, "upper_mark_eV": -1.0}, "Ir 5d": {"electrons_per_atom": 8.0, "centre_eV": -3.14, "lower_mark_eV": -5.6, "upper_mark_eV": -1.2}, "As 4s": {"electrons_per_atom": 1.5, "centre_eV": -12.04, "lower_mark_eV": -13.2, "upper_mark_eV": -6.9}, "As 4p": {"electrons_per_atom": 3.5, "centre_eV": -4.47, "lower_mark_eV": -6.7, "upper_mark_eV": -1.2}}, "states_at_the_fermi_level_per_eV_per_atom": 0.39, "mean_states_per_eV_per_atom_in_ranges_from_the_fermi_level": {"−1.5 to 0 eV": 0.57, "−0.3 to 0 eV": 0.4, "0 to 0.3 eV": 0.38, "0 to 1.5 eV": 0.43}, "shares_at_the_fermi_level_percent": {"Ir 5d": 29, "As 4p": 23, "La 5d": 20, "Cr 3d": 12, "La 4f": 5, "As 4s": 4, "the rest": 8}, "states_at_the_fermi_level_per_eV_per_atom_of_its_element": {"La 5d": 0.4, "La 4f": 0.1, "Cr 3d": 0.46, "Ir 5d": 0.38, "As 4s": 0.035, "As 4p": 0.22}}, "structure": {"cell": {"a": 4.339, "c": 10.087}, "sites": [["La", "2g", 0, 0.5, 0.2588], ["Cr", "1a", 0, 0, 0], ["Ir", "1b", 0.5, 0.5, 0], ["Ir", "2g", 0, 0.5, 0.6137], ["As", "1c", 0.5, 0.5, 0.5], ["As", "1d", 0, 0, 0.5], ["As", "2g", 0, 0.5, 0.862]], "relaxed_in": "r²SCAN", "starting_structure": "a calculated one from the Alexandria database"}, "ground_state": {"method": "r²SCAN", "program": "our DFT code", "energy_above_hull_meV_per_atom": 82, "magnetic_order": "antiferromagnetic"}, "notes_on_the_results": {"notes": ["Part of La 5d lies far down, among the s bands, which pull its lower mark down to −9.1 eV, so that isn't given as a value.", "Within 1.5 eV of the Fermi level the density of states, per eV and atom and averaged over about 0.1 eV, is highest (0.88) at the lower end of that range. Within 1.5 eV of the Fermi level it is lowest (0.32) at +0.75 eV."]}, "run_times": {"this_property": ["Our DFT code, r²SCAN single point with density of states (20 atoms, 192 k-points, 900-point k-mesh for the density of states, spin-polarised): 99 s on 16 vCPUs (AMD EPYC)."]}}